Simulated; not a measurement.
{"formula": "CaYNi4", "space_group": "F-43m", "property": "a calculation that gave no result", "of": {"calculation": "magnetocrystalline anisotropy", "settings": {"functional": "r2SCAN", "self-consistent": false}}, "method": {"name": "magnetocrystalline anisotropy, for the crystal as relaxed in r²SCAN", "program": "dft"}, "caution": "The crystal's structure or ground state is in some doubt; see the notes after the results.", "structure": {"cell": {"a": 7.113}, "sites": [["Ca", "4a", 0, 0, 0], ["Y", "4c", 0.25, 0.25, 0.25], ["Ni", "16e", 0.6251, 0.6251, 0.6251]], "relaxed_in": "r²SCAN", "starting_structure": "a calculated one from the Open Quantum Materials Database"}, "ground_state": {"method": "r²SCAN", "program": "dft", "energy_above_hull_meV_per_atom": 29, "magnetic_order": "ferromagnetic", "kind_of_order_is_decided_in_this_method": false}, "notes_on_the_results": {"notes": ["No orbital moments are given, since in r²SCAN the moments shrink to 0.06 μB or less, from 0.11 in the ground state. By its cubic symmetry the crystal has no anisotropy of second order.", "The remaining notes are on the crystal's structure and ground state.", "The magnetic order is undecided, since the lowest states are too close to rank with confidence. DFT often gives a metal weak moments that the real one lacks, so this one's may not be real."]}, "run_times": {"this_calculation": ["r²SCAN single point with force-theorem magnetic anisotropy (6 atoms, 432 k-points, spin-polarised): 53 s on 4 vCPUs (AMD EPYC)."]}}